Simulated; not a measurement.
{"formula": "Ti6VAl3", "space_group": "P2_1/m", "property": "relaxed structure and formation energy", "method": {"name": "r²SCAN", "program": "dft", "known_error": "On magnetic metals in our tests, it missed measured formation enthalpies by 0.08 eV per atom and volumes by 2% on average. Its competing phases and elements may have used any of our builds. Put on one zero, their energies agreed within 0.13 meV per atom in nine of ten, but about one magnetic run in fifty ended in another state."}, "notes": ["The hull is built from a list of measured and predicted phases of these elements, in the same method. Most of those were relaxed by a learned potential and then loosely by DFT, which in a few left the potential's cell as it was.", "In our tests the cohesive energies of 22 transition metals missed by 0.4 eV per atom on average, and a compound carries its elements' errors in proportion.", "The states at the Fermi level are averaged over about 0.1 eV.", "A label such as Ti1 counts that element's sites, in the structure's order.", "The formation energy is relative to ω-Ti (lower in r²SCAN than its usual form), bcc V and fcc Al.", "Our list of phases has no other structure of this formula, so none was compared.", "r²SCAN can give a metal moments that are too large, or that the real one lacks, and can choose the wrong order."], "values": {"formation_energy_eV_per_atom": -0.287, "energy_above_hull_meV_per_atom": 37, "cohesive_energy_eV_per_atom": 4.64, "band_gap_eV": 0.0, "states_at_fermi_level_per_eV_per_atom": 0.69, "unenhanced_sommerfeld_coefficient_mJ_per_K2_per_mol_of_atoms": 1.63, "density_g_per_cm3": 4.25, "volume_Å3_per_atom": 16.39, "magnetic_order": "antiferromagnetic", "kind_of_order_is_decided_in_this_method": true, "net_moment_μB_per_formula_unit": 0.0, "dimensions_of_bonding": 3, "is_polar": false, "nearest_neighbours_Å": {"Ti–V": 2.67, "Ti–Al": 2.73, "Ti–Ti": 2.78}, "neighbours": {"Ti1": "7 Al at 2.79 to 2.92 Å and 5 Ti at 2.87 to 2.98 Å [anticuboctahedron]", "Ti2": "3 V (2 at 2.73 and 1 at 2.84 Å), 4 Al (1 at 2.73, 2 at 2.85 and 1 at 2.91 Å) and 5 Ti at 2.82 to 3.04 Å [anticuboctahedron]", "Ti3": "8 Ti at 2.78 to 2.91 Å and 4 Al (1 at 2.90, 2 at 2.92 and 1 at 3.07 Å) [anticuboctahedron]", "Ti4": "1 V at 2.67 Å, 7 Ti at 2.78 to 3.15 Å and 4 Al (2 at 2.78, 1 at 2.79 and 1 at 2.86 Å) [anticuboctahedron]", "Ti5": "4 Al (1 at 2.77, 2 at 2.79 and 1 at 2.89 Å), 3 V (2 at 2.80 and 1 at 2.87 Å) and 5 Ti (1 at 2.82, 2 at 2.95 and 2 at 2.98 Å) [anticuboctahedron]", "Ti6": "1 V at 2.70 Å, 5 Al (1 at 2.74, 1 at 2.76 and 3 at 2.77 Å) and 6 Ti at 2.88 to 3.15 Å [anticuboctahedron]", "V": "8 Ti at 2.67 to 2.87 Å, 2 Al at 3.04 and 3.05 Å and 2 V at 3.13 Å", "Al1": "8 Ti at 2.73 to 2.81 Å, 3 Al (2 at 2.91 and 1 at 2.98 Å) and 1 V at 3.04 Å [anticuboctahedron]", "Al2": "11 Ti at 2.76 to 2.92 Å and 1 Al at 2.98 Å [anticuboctahedron]", "Al3": "9 Ti at 2.74 to 3.07 Å, 2 Al at 2.91 Å and 1 V at 3.05 Å [anticuboctahedron]"}, "lowest_mixture_of_other_formulas": [{"formula": "Ti3Al", "space_group": "P6_3/mmc", "share_of_atoms": 0.667, "formation_energy_eV_per_atom": -0.296, "structure_is_from": "the Materials Project"}, {"formula": "TiAl", "space_group": "P4/mmm", "share_of_atoms": 0.2, "formation_energy_eV_per_atom": -0.444, "structure_is_from": "the Materials Project"}, {"formula": "V3Al", "space_group": "Fm-3m", "share_of_atoms": 0.133, "formation_energy_eV_per_atom": -0.278, "structure_is_from": "our own calculations"}], "energy_above_that_mixture_meV_per_atom": 37}, "structure": {"cell": {"a": 7.721, "b": 4.604, "c": 9.889, "beta": 111.19}, "sites": [["Ti", "2e", 0.0435, 0.25, 0.4254], ["Ti", "2e", 0.2528, 0.25, 0.0213], ["Ti", "2e", 0.3545, 0.25, 0.3256], ["Ti", "2e", 0.423, 0.25, 0.6211], ["Ti", "2e", 0.6493, 0.25, 0.2206], ["Ti", "2e", 0.8432, 0.25, 0.8291], ["V", "2e", 0.5448, 0.25, 0.9109], ["Al", "2e", 0.1326, 0.25, 0.7257], ["Al", "2e", 0.735, 0.25, 0.5305], ["Al", "2e", 0.9449, 0.25, 0.125]], "relaxed_in": "r²SCAN", "before_relaxation": {"source": "a calculated one from the Alexandria database", "space_group": "P2_1/m", "cell": {"a": 7.69, "b": 4.584, "c": 9.915, "beta": 111.83}, "sites": [["Ti", "2e", 0.0466, 0.25, 0.4256], ["Ti", "2e", 0.2582, 0.25, 0.0244], ["Ti", "2e", 0.3524, 0.25, 0.3336], ["Ti", "2e", 0.4299, 0.25, 0.6297], ["Ti", "2e", 0.646, 0.25, 0.2167], ["Ti", "2e", 0.8373, 0.25, 0.8281], ["V", "2e", 0.5385, 0.25, 0.9242], ["Al", "2e", 0.1316, 0.25, 0.7278], ["Al", "2e", 0.7336, 0.25, 0.5285], ["Al", "2e", 0.9447, 0.25, 0.1258]]}}, "notes_on_the_results": {"notes": ["DFT reaches this structure both by itself and after a learned potential has taken the relaxation's first steps. No distortion of lower symmetry was looked for, except any that an order of spins or orbitals brings, so the crystal may be unstable against one."]}, "run_times": {"relaxation_and_ground_state": ["The learned potential PET-OMat, first guess at the structure, which DFT may not use (20 atoms): 8 s on 4 vCPUs (AMD EPYC).", "r²SCAN single point, 2 runs (20 atoms, 36 k-points, spin-polarised): 1.8 to 1.9 min each on 4 vCPUs (Intel Xeon).", "r²SCAN single point, 54 runs: from 6 s (20 atoms, 144 k-points, light settings) to 3.2 min (40 atoms, 72 k-points, spin-polarised, light settings) on 16 vCPUs, summing to 50 min.", "r²SCAN relaxation, 12 runs (spin-polarised): from 34 s (20 atoms, 120 k-points, 4 steps) to 6.6 min (20 atoms, 120 k-points, 12 steps) on 16 vCPUs, summing to 27 min.", "r²SCAN relaxation (40 atoms, 60 k-points, spin-polarised, 7 steps): 28 min on 32 vCPUs (AMD EPYC).", "r²SCAN single point, 2 runs (40 atoms, 140 k-points, spin-polarised): 7.7 to 20 min each on 32 vCPUs.", "r²SCAN single point with band energies (40 atoms, 144 k-points, bands at 136 k-points, spin-polarised): 3.8 min on 16 vCPUs (Intel Xeon).", "Together these used 52 vCPU-hours."]}}